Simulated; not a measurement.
{"formula": "Na4CuPu3S8", "space_group": "R-3m", "property": "relaxed structure and formation energy", "method": {"name": "r²SCAN", "program": "dft", "known_error": "On compounds of Pa to Cm in our tests, with or without rVV10, it missed over 50 measured formation enthalpies by 0.07 to 0.08 eV per atom and 147 volumes by 2.2% on average."}, "notes": ["A learned potential took the relaxation's first steps, and DFT finished it. No distortion of lower symmetry was looked for, except any that an order of spins or orbitals brings, so the crystal may be unstable against one.", "The values with spin–orbit coupling rest on a further run, with no atom moved and the spins started along c. All the others leave it out. With Pa to Cm we haven't tested the coupling's effect on the formation energy against measurement, and it can differ much between functionals and between programs.", "The hull is built from a list of measured and predicted phases of these elements, in the same method. Most of those were relaxed by a learned potential and then loosely by DFT, which in a few left the potential's cell as it was.", "In our tests the cohesive energies of 22 transition metals missed by 0.4 eV per atom on average, and a compound carries its elements' errors in proportion.", "In our tests the cohesive energies of Th to Cm missed by up to 1 eV per atom.", "The density takes Pu's mass number as 244.", "The states at the Fermi level are averaged over about 0.1 eV.", "A label such as Na1 counts that element's sites, in the structure's order.", "The formation energy is relative to bcc Na, fcc Cu, distorted δ-Pu (not its usual form, antiferromagnetic in r²SCAN, unlike the real metal) and orthorhombic S₈.", "Our list of phases has no other structure of this formula, so none was compared.", "A partly filled 5f shell has several states in r²SCAN, and a calculation can end in one that is up to 0.1 eV per atom above the lowest, with another gap and another ranking of the magnetic orders.", "The moments on plutonium are the spins alone, without the orbital moment, which opposes the spin and is usually as large or larger. The real moments on plutonium, and their order, may be quite different, or they may vanish. With five 5f electrons plutonium's real moment is about 1 μB at most, and with six it is zero, so a larger spin here doesn't mean a larger real moment.", "Plutonium has no stable isotope, so this crystal is radioactive.", "r²SCAN puts the filled 5f levels of plutonium too high and the empty ones too low, which can close a gap, and then makes its magnetic order unreliable.", "r²SCAN can give a metal moments that are too large, or that the real one lacks, and can choose the wrong order."], "caution": "Some of these results are doubtful; see the notes after them.", "values": {"formation_energy_eV_per_atom": -1.58, "energy_above_hull_meV_per_atom": 72, "cohesive_energy_eV_per_atom": 4.18, "band_gap_eV": 0.0, "states_at_fermi_level_per_eV_per_atom": 0.71, "unenhanced_sommerfeld_coefficient_mJ_per_K2_per_mol_of_atoms": 1.68, "density_g_per_cm3": 5.34, "volume_Å3_per_atom": 22.22, "magnetic_order": "ferromagnetic", "kind_of_order_is_decided_in_this_method": false, "net_moment_μB_per_formula_unit": 13.0, "formation_energy_with_spin_orbit_eV_per_atom": -1.58, "band_gap_with_spin_orbit_eV": 0.0, "states_at_fermi_level_with_spin_orbit_per_eV_per_atom": 0.8, "dimensions_of_bonding": 3, "is_polar": false, "nearest_neighbours_Å": {"Cu–S": 2.66, "Pu–S": 2.73, "Na–S": 2.86}, "neighbours": {"Na1": "6 S at 2.97 Å [NaS₆ octahedron, angles 86 to 94°]", "Na2": "6 S (2 at 2.86 and 4 at 2.91 Å) [NaS₆ octahedron, angles 83 to 97°]", "Cu": "6 S at 2.66 Å [CuS₆ octahedron, angles 87 to 93°]", "Pu": "6 S (4 at 2.73 and 2 at 2.76 Å) [PuS₆ octahedron, angles 84 to 96°]", "S1": "3 Pu at 2.76 Å and 3 Na at 2.86 Å", "S2": "1 Cu at 2.66 Å, 2 Pu at 2.73 Å and 3 Na (2 at 2.91 and 1 at 2.97 Å)"}, "shortest_distances_of_other_pairs_Å": {"Na–Na": 3.95, "Cu–Pu": 3.95, "Pu–Pu": 3.95}, "lowest_mixture_of_other_formulas": [{"formula": "Na2PuS3", "space_group": "C2/m", "share_of_atoms": 0.375, "formation_energy_eV_per_atom": -1.695, "structure_is_by_analogy": true}, {"formula": "NaCuPuS3", "space_group": "Cmcm", "share_of_atoms": 0.375, "formation_energy_eV_per_atom": -1.418, "structure_is_from": "OQMD"}, {"formula": "NaPuS2", "space_group": "R-3m", "share_of_atoms": 0.25, "formation_energy_eV_per_atom": -1.938, "structure_is_by_analogy": true}], "energy_above_that_mixture_meV_per_atom": 72}, "structure": {"cell": {"a": 7.902, "c": 19.728}, "sites": [["Na", "3a", 0, 0, 0], ["Na", "9e", 0.5, 0, 0], ["Cu", "3b", 0, 0, 0.5], ["Pu", "9d", 0.5, 0, 0.5], ["S", "6c", 0, 0, 0.2456], ["S", "18h", 0.1629, 0.8371, 0.5736]], "relaxed_in": "r²SCAN", "before_relaxation": {"source": "a calculated one from the Alexandria database", "space_group": "R-3m", "cell": {"a": 7.871, "c": 19.821}, "sites": [["Na", "3a", 0, 0, 0], ["Na", "9e", 0.5, 0, 0], ["Cu", "3b", 0, 0, 0.5], ["Pu", "9d", 0.5, 0, 0.5], ["S", "6c", 0, 0, 0.2429], ["S", "18h", 0.1648, 0.8352, 0.573]]}}, "notes_on_the_results": {"notes": ["Through its 6 S, Na1 shares edges with 6 Na and 6 Pu, and corners with 6 Cu. Through its 6 S, Na2 shares edges with 6 Na, 2 Cu and 4 Pu, and corners with 6 Pu. Through its 6 S, Cu shares edges with 6 Na and 6 Pu, and corners with 6 Na. Through its 6 S, Pu shares edges with 6 Na, 2 Cu and 4 Pu, and corners with 6 Na.", "The magnetic order is undecided, since the lowest states are too close to rank with confidence."]}, "run_times": {"relaxation_and_ground_state": ["The learned potential PET-OMat, first guess at the structure, which DFT may not use (16 atoms): 10 s on 4 vCPUs (AMD EPYC).", "r²SCAN single point (16 atoms, 3×3×3 k-mesh, spin-polarised): 1.9 min on 4 vCPUs (Intel Xeon).", "r²SCAN single point, 12 runs (spin-polarised): from 35 s (32 atoms, 64 k-points, light settings) to 13 min (64 atoms, 64 k-points, light settings) on 16 vCPUs (Intel Xeon), summing to 40 min.", "r²SCAN single point (32 atoms, 392 k-points, spin-polarised): 9.3 min on 32 vCPUs (Intel Xeon).", "r²SCAN relaxation (16 atoms, 5×5×5 k-mesh, spin-polarised, 6 steps): 2.0 min on 16 vCPUs (Intel Xeon).", "r²SCAN single point with band energies, 2 runs (16 atoms, 784 k-points, spin-polarised): 1.7 min (bands at 90 k-points) and 3.0 min (bands at 32 k-points) on 16 vCPUs.", "r²SCAN single point with density of states (16 atoms, 4×4×4 k-mesh, 8×8×8 k-mesh for the density of states, spin-polarised): 77 s on 16 vCPUs (Intel Xeon).", "r²SCAN+SOC single point with density of states (16 atoms, 4×4×4 k-mesh, 8×8×8 k-mesh for the density of states): 15 min on 16 vCPUs (Intel Xeon).", "Together these used 22 vCPU-hours."]}}